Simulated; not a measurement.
{"formula": "NdScO3", "space_group": "Pnma", "property": "the elastic constants, and the bulk, shear and Young's moduli", "method": {"name": "small strains, starting from the crystal as relaxed in vdW-DF2", "program": "VASP 6.6.1", "run_in": "vdW-DF2", "as_run": ["VASP strained the relaxed crystal, in vdW-DF2."], "in_general": "The cell is strained slightly along each independent direction, its atoms are relaxed, and the elastic constants are read from the stresses, in the ground state's own method and magnetic order. The moduli are Hill's means for a dense polycrystal at 0 K. They say how a perfect crystal gives at first, and nothing of when it yields or breaks. Our DFT code, VASP or ABINIT gives the forces and stresses, and our own scripts fit the constants to them. Outside our DFT code they also relax the atoms, and they correct VASP's stress for its cutoff.", "caveats": ["Our PAW files hold the 4f electrons of Nd in the core, as those of a trivalent ion, so its 4f moments and levels are left out unless a method treats that shell by name."]}, "notes": ["VASP strained the relaxed crystal, in vdW-DF2."], "values": {"bulk_modulus_in_GPa": 150, "shear_modulus_in_GPa": 79, "Young's_modulus_in_GPa": 201}, "structure": {"cell": {"a": 5.922, "b": 8.188, "c": 5.69}, "sites": [["Nd", "4c", 0.0558, 0.25, 0.4856], ["Sc", "4a", 0, 0, 0], ["O", "4c", 0.459, 0.25, 0.6086], ["O", "8d", 0.1994, 0.557, 0.698]], "relaxed_in": "vdW-DF2", "starting_structure": "a measured one from the Crystallography Open Database"}, "notes_on_the_results": {"notes": ["Elastic constants in GPa (atoms relaxed under strains of about 1%, x along a and y in the plane of a and b): C₁₁ = 255, C₁₂ = 101, C₁₃ = 107, C₂₂ = 229, C₂₃ = 97.7, C₃₃ = 260, C₄₄ = 81.8, C₅₅ = 73.7, C₆₆ = 95.7.", "A polycrystal, by Hill's mean: bulk modulus 150 GPa, shear modulus 78.9 GPa, Young's modulus 201 GPa, Poisson's ratio 0.28."]}, "run_times": {"this_calculation": ["The learned potential PET-OMat, finite-difference Hessian to precondition DFT's relaxation, 7 runs (20 atoms): 11 to 13 s each on 4 vCPUs (AMD EPYC), summing to 84 s.", "VASP, vdW-DF2 relaxation in a fixed cell for the elastic constants, 7 runs (20 atoms, 72 k-points): from 2.7 min (2 steps) to 8.4 min (4 steps) on 32 vCPUs, summing to 41 min.", "Together these used 22 vCPU-hours."]}}